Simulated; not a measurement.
{"formula": "CsNpSiS4", "space_group": "P-1", "property": "effective masses", "method": {"name": "r²SCAN+rVV10 without spin–orbit coupling or phonons, as the bare bands' conductivity masses, averaged over each edge's carriers at 300 K", "program": "The DFT code and BoltzTraP2 26.3.1"}, "notes": ["A carrier's mass is the harmonic mean over directions.", "The distance to the next band is the least at one k-point, among the states within 0.1 eV of the edge.", "The moments are held in their order, which a real crystal may have lost at 300 K. Another order, even of nearly the same energy, can halve or double a heavy mass.", "Values are capped at 50 mₑ. A heavier mass is only rough, and the interpolation's noise can make it far too light.", "In reality an actinide's 5f bands are much changed by spin–orbit coupling and by correlation, which are left out, so the figures for any edge that is made of them are only a rough guide.", "Coordinates of k are in the reciprocal axes of the conventional cell.", "The remaining notes are on the crystal's structure and ground state.", "A partly filled 5f shell has several states in r²SCAN, and a calculation can end in one that is up to 0.1 eV per atom above the lowest, with another gap and another ranking of the magnetic orders. An order of the 5f electrons can distort a crystal far more here than it really does: in our tests it strained a cubic one by 3.5%.", "The ground state's moments on neptunium are the spins alone, without the orbital moments that spin–orbit coupling brings. The real moments on neptunium, and their order, may be quite different, or they may vanish.", "r²SCAN puts the filled 5f levels of neptunium too high and the empty ones too low, so the real gap may be much wider than r²SCAN's.", "With spin–orbit coupling a gap in r²SCAN+rVV10 is usually too narrow, so it needn't be nearer the real one than the gap without.", "r²SCAN+rVV10 can choose the wrong magnetic order, or give one to a crystal that really has none."], "caution": "Some of these results are doubtful; see the notes after them.", "structure": {"cell": {"a": 6.406, "b": 6.714, "c": 9.404, "alpha": 89.72, "beta": 70.39, "gamma": 85.38}, "sites": [["Cs", "2i", 0.2207, 0.2507, 0.0654], ["Np", "2i", 0.2718, 0.2809, 0.544], ["Si", "2i", 0.2954, 0.7477, 0.3264], ["S", "2i", 0.0968, 0.7609, 0.1882], ["S", "2i", 0.0978, 0.7289, 0.558], ["S", "2i", 0.473, 0.5092, 0.7183], ["S", "2i", 0.4967, 0.9913, 0.3005]], "relaxed_in": "r²SCAN+rVV10", "starting_structure": "a calculated one from the Alexandria database"}, "values": {"electron_mass_mₑ": "over 50", "electron_masses_by_direction_mₑ": {"at 29° from [110]": "over 50", "at 16° from [101]": "over 50", "at 25° from [1−1−1]": "over 50"}, "electron_density_of_states_mass_mₑ": 22, "effective_density_of_conduction_states_at_300_K_per_cm3": 2.6e+21, "conduction_bottom_at": "near k = (0.31, 0, 0.12)", "distance_to_the_next_conduction_band_of_its_spin_eV": 0.04, "hole_mass_mₑ": "over 50", "hole_masses_by_direction_mₑ": {"at 2° from b": 42, "at 6° from a": "over 50", "normal to the ab plane": "over 50"}, "hole_density_of_states_mass_mₑ": 24, "effective_density_of_valence_states_at_300_K_per_cm3": 2.9e+21, "valence_top_at": "near k = (0.36, 0.5, −0.04)", "distance_to_the_next_valence_band_of_its_spin_eV": 0.0}, "ground_state": {"method": "r²SCAN+rVV10", "program": "dft", "energy_above_hull_meV_per_atom": 0, "magnetic_order": "antiferromagnetic", "kind_of_order_is_decided_in_this_method": false}, "notes_on_the_results": {"notes": ["The conduction band comes within 0.02 eV of its bottom at a point near k = (0.36, 0.5, −0.04) too.", "Electrons, whose edge lies at a point near k = (0.31, 0, 0.12): 62 mₑ at 29° from [110], 83 at 16° from [101] and 140 at 25° from [1−1−1], with a harmonic mean of 85. Their band comes within 0.02 eV of that edge at a point near k = (0.36, 0.5, −0.04), where the gap counts as direct. Their density-of-states mass, with all bands and valleys, is 22.2 mₑ. At the edge's own wavevector, the next band of its spin lies 0.07 eV higher. Among the states within 0.1 eV of the edge, that vertical distance falls to about 0.04 eV.", "Holes, whose edge lies at a point near k = (0.36, 0.5, −0.04): 42.2 mₑ at 2° from b, 77 at 6° from a and 330 normal to the ab plane, with a harmonic mean of 75. Their density-of-states mass, with all bands and valleys, is 23.8 mₑ. At the edge's own wavevector, the next band of its spin lies 0.05 eV lower. Among the states within 0.1 eV of the edge, that vertical distance falls to zero.", "HSE06 puts the conduction bottom at zone-boundary point k = (0.5, 0, 0), so the electrons' masses may differ from these.", "HSE06 puts the valence top at zone-boundary point k = (0, 0.5, 0), so the holes' masses may differ from these.", "The remaining notes are on the crystal's structure and ground state.", "The crystal's relaxation began in space group P2_1/m with 14 atoms in the primitive cell, and didn't keep that symmetry.", "Against the structure on which the magnetic orders were first compared, the lowest one's relaxation strains the crystal by up to 5.4% and shifts atoms by up to 0.21 Å."], "on_the_method": {"known_error": "We have no test on magnets or on bands as narrow as its electrons' and holes', whose masses depend strongly on the functional, and whose real carriers often hop as small polarons."}}, "run_times": {"this_property": ["r²SCAN+rVV10 single point with band energies, 5 runs (14 atoms, 120 k-points, spin-polarised): from 8.6 min to 15 min (both of those: bands at 320 k-points) on 16 vCPUs (Intel Xeon), summing to 57 min.", "BoltzTraP2, band interpolation and Boltzmann transport (14 atoms, 16 bands, 172 irreducible k-points): 5 s on 4 vCPUs (AMD EPYC).", "Together these used 15 vCPU-hours."]}}